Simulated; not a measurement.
{"formula": "PtAl", "space_group": "P2_13", "property": "relaxed structure and ground state", "method": {"name": "r²SCAN", "program": "dft", "spin_orbit_shift_from": {"band gap": "r²SCAN+SOC", "formation energy": "r²SCAN+SOC"}, "in_general": "The crystal is relaxed with density functional theory in a plane-wave PAW code, using r²SCAN, a meta-GGA functional, with spin. DFT starts from a learned potential's guess (PET-MAD or PET-OMat) where that lies near the starting structure, and from the starting structure too where the guess goes far. A few collinear magnetic orders are tried wherever a moment survives, and the relaxation keeps the starting symmetry unless such an order lowers it. All this is at 0 K, for perfectly ordered crystals, without zero-point energy, spin–orbit coupling, a Hubbard U or long-range dispersion forces."}, "structure": {"cell": {"a": 4.879}, "sites": [["Pt", "4a", 0.0951, 0.0951, 0.0951], ["Al", "4a", 0.4059, 0.4059, 0.4059]], "relaxed_in": "r²SCAN", "starting_structure": "a calculated one from the Materials Project", "before_relaxation": {"space_group": "P2_13", "cell": {"a": 4.879}, "sites": [["Pt", "4a", 0.0949, 0.0949, 0.0949], ["Al", "4a", 0.406, 0.406, 0.406]]}}, "values": {"volume_Å3_per_atom": 14.52, "density_g_per_cm3": 12.7, "formation_energy_eV_per_atom": -1.11, "cohesive_energy_eV_per_atom": 5.75, "band_gap_eV": 0.0, "formation_energy_with_spin_orbit_eV_per_atom": -1.079, "band_gap_with_spin_orbit_eV": 0.0, "magnetic_order": "none"}, "notes_on_the_results": {"notes": ["Relaxed PtAl: space group P2_13, 8 atoms in the primitive cell, 14.52 Å³ per atom, 12.70 g/cm³", "Neighbours: Pt has 7 Al (3 at 2.60, 3 at 2.61 and 1 at 2.63 Å) and 6 Pt at 3.02 Å. Al has 7 Pt (3 at 2.60, 3 at 2.61 and 1 at 2.63 Å) and 6 Al at 3.02 Å.", "Formation energy: −1.110 eV per atom, from fcc Pt (space group Fm-3m) and fcc Al (space group Fm-3m).", "Cohesive energy: 5.75 eV per atom, from free atoms. The elements' own are Pt 5.68, Al 3.59. The calculated values leave out spin–orbit coupling, which lowers the cohesive energy of this crystal by 0.30 eV per atom, to 5.45. That estimate combines the change in its formation energy with those in the elements' own cohesive energies.", "Magnetism: no moments. No lower state came from starting with parallel spins.", "Band gap (r²SCAN): none, so it is a metal. Its electrons could fill whole bands, but these overlap the next by at least 1.21 eV. The density of states at the Fermi level, averaged over about 0.1 eV, is 0.14 per eV per atom.", "In r²SCAN it is a metal with spin–orbit coupling and without it. The coupling raises the density of states at the Fermi level by 0.03 per eV per atom, to 0.17.", "In r²SCAN the coupling raises the formation energy by 0.031 eV per atom, to −1.079."]}, "run_times": {"this_calculation": ["r²SCAN single point, 5 runs (8 atoms): from 5 s (250 k-points, light settings) to 8 s (686 k-points) on 4 vCPUs (AMD EPYC), summing to 34 s.", "r²SCAN relaxation (8 atoms, 432 k-points, 4 steps): 11 s on 4 vCPUs (AMD EPYC).", "r²SCAN single point with band energies (8 atoms, 432 k-points, bands at 121 k-points): 16 s on 4 vCPUs (AMD EPYC).", "r²SCAN single point with density of states (8 atoms, 250 k-points, 2,000-point k-mesh for the density of states): 11 s on 4 vCPUs (AMD EPYC).", "r²SCAN+SOC single point with density of states (8 atoms, 250 k-points, 2,000-point k-mesh for the density of states): 15 s on 16 vCPUs (AMD EPYC).", "Together these used 8.8 vCPU-minutes."]}}